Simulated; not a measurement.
{"formula": "BaSnO3", "space_group": "Pm-3m", "property": "the elastic constants, and the bulk, shear and Young's moduli", "method": {"name": "small strains, starting from the crystal as relaxed in revPBE+D3", "program": "our DFT code", "run_in": "revPBE+D3", "as_run": ["Our DFT code strained the relaxed crystal, in revPBE+D3."], "in_general": "The cell is strained slightly along each independent direction, its atoms are relaxed, and the elastic constants are read from the stresses, in the ground state's own method and magnetic order. The moduli are Hill's means for a dense polycrystal at 0 K. They say how a perfect crystal gives at first, and nothing of when it yields or breaks. Our DFT code, VASP or ABINIT gives the forces and stresses, and our own scripts fit the constants to them. Outside our DFT code they also relax the atoms, and they correct VASP's stress for its cutoff."}, "notes": ["Our DFT code strained the relaxed crystal, in revPBE+D3."], "structure": {"cell": {"a": 4.153}, "sites": [["Ba", "1a", 0, 0, 0], ["Sn", "1b", 0.5, 0.5, 0.5], ["O", "3c", 0, 0.5, 0.5]], "relaxed_in": "revPBE+D3", "starting_structure": "a measured one from the Crystallography Open Database"}, "values": {"bulk_modulus_in_GPa": 138, "shear_modulus_in_GPa": 93, "Young's_modulus_in_GPa": 227}, "notes_on_the_results": {"notes": ["Elastic constants in GPa (atoms relaxed under strains of about 1%): C₁₁ = 262, C₁₂ = 75.2, C₄₄ = 91.9.", "A polycrystal, by Hill's mean: bulk modulus 138 GPa, shear modulus 92.6 GPa, Young's modulus 227 GPa, Poisson's ratio 0.23."]}, "run_times": {"this_calculation": ["Our DFT code, revPBE+D3 relaxation in a fixed cell for the elastic constants, 2 runs (5 atoms, 686 k-points, 1 step): 10 s each on 4 vCPUs (Intel Xeon)."]}}